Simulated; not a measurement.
{"formula": "La2PtCu5", "space_group": "Cmcm", "property": "orbital make-up of the electronic states", "method": {"name": "r²SCAN, with Löwdin's projections of the states", "program": "our DFT code", "known_error": "In our tests on 61 crystals, our DFT code and VASP agreed within 0.05 eV on a centre and 1 point on a share nine times in ten, but another choice of orbitals often changes a share by 10 to 60% of itself, and typically moves a centre by 0.1 eV, or by 0.3 for an early metal's d and 0.7 for a metal's p."}, "notes": ["Our DFT code projects the states on free atoms' orbitals, made orthogonal by Löwdin's method, and our own script averages over energy, so counts and shares are approximate.", "A shell's centre is the mean energy of the middle 80% of its filled states, over all its element's atoms, and its marks are the means around their 10% and 90% points. Its count includes its share of the bonds, so a formally empty shell has one too.", "Energies are from the Fermi level, and states are counted down to −12 eV, or −17 for La 5d. A shell may have gaps between its marks, so its centre is a mean and needn't be a level. Weight in a distant band can pull a mark far out, and the centre too.", "Densities of states are of both spins, and are converged to about 5%, except beside narrow peaks and in dips. Those at the Fermi level are averaged over about 0.1 eV, so beside a steep edge they take in its tail.", "The rest of the states lies in shells that aren't named, such as most elements' outer s, or in no orbital, as between the atoms. Most metals' empty p shells aren't projected on, so their neighbours' counts and shares take in part of that weight.", "The d shell of La is wide enough to take in part of the neighbours' states, so its weight in the filled states and at the Fermi level can be too high.", "The f shell of La is empty in the free atom, so its count is mixed in from other states, and its weight in the filled states and at the Fermi level depends much on the projection.", "These states are calculated without spin–orbit coupling, which would split Pt 5d."], "values": {"filled_shells": {"La 5d": {"electrons_per_atom": 2.3, "centre_eV": -2.8, "lower_mark_eV": -5.1, "upper_mark_eV": -0.3}, "La 4f": {"electrons_per_atom": 0.2, "centre_eV": -2.26, "lower_mark_eV": -4.1, "upper_mark_eV": -0.2}, "Pt 5d": {"electrons_per_atom": 9.0, "centre_eV": -3.26, "lower_mark_eV": -4.2, "upper_mark_eV": -1.9}, "Cu 3d": {"electrons_per_atom": 9.7, "centre_eV": -3.07, "lower_mark_eV": -4.1, "upper_mark_eV": -2.0}}, "states_at_the_fermi_level_per_eV_per_atom": 0.5, "mean_states_per_eV_per_atom_in_ranges_from_the_fermi_level": {"−1.5 to 0 eV": 0.41, "−0.3 to 0 eV": 0.46, "0 to 0.3 eV": 0.54, "0 to 1.5 eV": 0.65}, "shares_at_the_fermi_level_percent": {"La 5d": 44, "Cu 3d": 10, "La 4f": 5, "Pt 5d": 4, "the rest": 37}, "states_at_the_fermi_level_per_eV_per_atom_of_its_element": {"La 5d": 0.87, "La 4f": 0.1, "Pt 5d": 0.16, "Cu 3d": 0.08}}, "structure": {"cell": {"a": 4.165, "b": 15.731, "c": 8.978}, "sites": [["La", "4a", 0, 0, 0], ["La", "4c", 0, 0.2017, 0.25], ["Pt", "4c", 0, 0.5611, 0.25], ["Cu", "4c", 0, 0.3955, 0.25], ["Cu", "8f", 0, 0.1771, 0.6173], ["Cu", "8f", 0, 0.3378, 0.5119]], "relaxed_in": "r²SCAN", "starting_structure": "a calculated one from the Alexandria database"}, "ground_state": {"method": "r²SCAN", "program": "our DFT code", "energy_above_hull_meV_per_atom": 59, "magnetic_order": "none"}, "notes_on_the_results": {"notes": ["Within 1.5 eV of the Fermi level the density of states, per eV and atom and averaged over about 0.1 eV, is highest (0.83) at +1.30 eV. Within 1.5 eV of the Fermi level it is lowest (0.37) at −0.80 eV."]}, "run_times": {"this_property": ["Our DFT code, r²SCAN single point with density of states (16 atoms, 324 k-points, 2,048-point k-mesh for the density of states): 96 s on 16 vCPUs (AMD EPYC)."]}}